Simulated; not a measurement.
{"formula": "SrNb2O4", "space_group": "Pbcm", "property": "infrared spectrum", "method": {"name": "r²SCAN, from the harmonic vibrations at Γ and the Born charges", "program": "dft", "known_error": "In our tests of r²SCAN on 200 measured infrared and Raman lines of 41 crystals, half of the frequencies were within 1.6% and nine in ten within 7%, soft ones worst, but no intensity was compared with a measurement."}, "notes": ["By symmetry, the optical modes are 12Ag + 13B1g + 9B2g + 8B3g, seen in Raman spectra alone; 8B1u + 12B2u + 11B3u, seen in infrared spectra alone; and 8Au, seen in neither.", "Only a few kinds of bond are examined in naming a mode's motion, so it may also stretch others.", "The lines are at their harmonic, transverse frequencies. Stability away from Γ wasn't calculated. Intensities are areas, averaged over directions and for a mole of the formula as it's written. A relative one has the largest as 100, and is null where symmetry forbids the line. Brackets give the direction of the field that is absorbed. Only the main shares of the kinetic energy are given.", "The remaining notes are on the crystal's structure and ground state.", "The gap in r²SCAN is typically 20 to 30% too narrow, by our tests."], "values": {"infrared_active_lines": 31, "strongest_line_cm-1": 633, "its_intensity_km_per_mol": 644, "total_intensity_km_per_mol": 2927, "highest_polar_longitudinal_frequency_cm-1": 702, "lines": [{"frequency_cm-1": 44, "symmetry": "B2g", "relative_intensity": null, "raman_active": true, "kinetic_energy": "Nb 76%, O 24%"}, {"frequency_cm-1": 62, "symmetry": "Ag", "relative_intensity": null, "raman_active": true, "kinetic_energy": "Nb 76%, O 23%"}, {"frequency_cm-1": 87, "symmetry": "Au", "relative_intensity": null, "raman_active": false, "kinetic_energy": "Sr 99%"}, {"frequency_cm-1": 100, "symmetry": "B1u (∥ c)", "relative_intensity": 5, "raman_active": false, "kinetic_energy": "Sr 72%, Nb 22%"}, {"frequency_cm-1": 109, "symmetry": "B2u (∥ b)", "relative_intensity": 0, "raman_active": false, "kinetic_energy": "Sr 98%"}, {"frequency_cm-1": 128, "symmetry": "B3u (∥ a)", "relative_intensity": 4, "raman_active": false, "kinetic_energy": "Sr 71%, Nb 23%"}, {"frequency_cm-1": 134, "symmetry": "B1g", "relative_intensity": null, "raman_active": true, "kinetic_energy": "Sr 53%, Nb 37%"}, {"frequency_cm-1": 144, "symmetry": "Ag", "relative_intensity": null, "raman_active": true, "kinetic_energy": "Sr 97%"}, {"frequency_cm-1": 148, "symmetry": "B2g", "relative_intensity": null, "raman_active": true, "kinetic_energy": "Sr 91%"}, {"frequency_cm-1": 153, "symmetry": "B1g", "relative_intensity": null, "raman_active": true, "kinetic_energy": "Nb 44%, Sr 43%"}, {"frequency_cm-1": 154, "symmetry": "B3g", "relative_intensity": null, "raman_active": true, "kinetic_energy": "Sr 99%"}, {"frequency_cm-1": 165, "symmetry": "Ag", "relative_intensity": null, "raman_active": true, "kinetic_energy": "Sr 87%"}, {"frequency_cm-1": 174, "symmetry": "B1g", "relative_intensity": null, "raman_active": true, "kinetic_energy": "Sr 97%"}, {"frequency_cm-1": 224, "symmetry": "B2u (∥ b)", "relative_intensity": 36, "raman_active": false, "kinetic_energy": "Sr 63%, Nb 25%"}, {"frequency_cm-1": 229, "symmetry": "B1u (∥ c)", "relative_intensity": 0, "raman_active": false, "kinetic_energy": "Nb 79%, O 20%"}, {"frequency_cm-1": 232, "symmetry": "B3u (∥ a)", "relative_intensity": 0, "raman_active": false, "kinetic_energy": "Sr 81%"}, {"frequency_cm-1": 236, "symmetry": "B2g", "relative_intensity": null, "raman_active": true, "kinetic_energy": "Nb 78%, O 16%"}, {"frequency_cm-1": 244, "symmetry": "B1u (∥ c)", "relative_intensity": 0, "raman_active": false, "kinetic_energy": "Nb 85%"}, {"frequency_cm-1": 246, "symmetry": "B2g", "relative_intensity": null, "raman_active": true, "kinetic_energy": "Nb 82%, O 15%"}, {"frequency_cm-1": 254, "symmetry": "B3u (∥ a)", "relative_intensity": 0, "raman_active": false, "kinetic_energy": "Nb 69%, Sr 16%"}, {"frequency_cm-1": 256, "symmetry": "B1g", "relative_intensity": null, "raman_active": true, "kinetic_energy": "Nb 84%"}, {"frequency_cm-1": 259, "symmetry": "B2u (∥ b)", "relative_intensity": 5, "raman_active": false, "kinetic_energy": "Nb 81%"}, {"frequency_cm-1": 259, "symmetry": "Ag", "relative_intensity": null, "raman_active": true, "kinetic_energy": "Nb 74%"}, {"frequency_cm-1": 270, "symmetry": "Au", "relative_intensity": null, "raman_active": false, "kinetic_energy": "Nb 87%"}, {"frequency_cm-1": 270, "symmetry": "B3g", "relative_intensity": null, "raman_active": true, "kinetic_energy": "Nb 86%"}, {"frequency_cm-1": 276, "symmetry": "B2u (∥ b)", "relative_intensity": 2, "raman_active": false, "kinetic_energy": "Nb 85%"}, {"frequency_cm-1": 276, "symmetry": "B1g", "relative_intensity": null, "raman_active": true, "kinetic_energy": "Nb 87%"}, {"frequency_cm-1": 330, "symmetry": "Au", "relative_intensity": null, "raman_active": false, "kinetic_energy": "Nb 91%"}, {"frequency_cm-1": 331, "symmetry": "B3g", "relative_intensity": null, "raman_active": true, "kinetic_energy": "Nb 90%"}, {"frequency_cm-1": 342, "symmetry": "B2u (∥ b)", "relative_intensity": 0, "raman_active": false, "kinetic_energy": "Nb 93%"}, {"frequency_cm-1": 343, "symmetry": "B1g", "relative_intensity": null, "raman_active": true, "kinetic_energy": "Nb 92%"}, {"frequency_cm-1": 354, "symmetry": "B3u (∥ a)", "relative_intensity": 0, "raman_active": false, "kinetic_energy": "Nb 90%"}, {"frequency_cm-1": 354, "symmetry": "Ag", "relative_intensity": null, "raman_active": true, "kinetic_energy": "Nb 88%"}, {"frequency_cm-1": 401, "symmetry": "B3g", "relative_intensity": null, "raman_active": true, "kinetic_energy": "O 99%", "motion": "stretches Nb–O"}, {"frequency_cm-1": 402, "symmetry": "Au", "relative_intensity": null, "raman_active": false, "kinetic_energy": "O 99%", "motion": "stretches Nb–O"}, {"frequency_cm-1": 406, "symmetry": "B1g", "relative_intensity": null, "raman_active": true, "kinetic_energy": "O 100%", "motion": "stretches Nb–O"}, {"frequency_cm-1": 409, "symmetry": "B2u (∥ b)", "relative_intensity": 0, "raman_active": false, "kinetic_energy": "O 99%", "motion": "stretches Nb–O"}, {"frequency_cm-1": 415, "symmetry": "B2g", "relative_intensity": null, "raman_active": true, "kinetic_energy": "O 93%", "motion": "stretches Nb–O"}, {"frequency_cm-1": 416, "symmetry": "B1u (∥ c)", "relative_intensity": 0, "raman_active": false, "kinetic_energy": "O 93%", "motion": "stretches Nb–O"}, {"frequency_cm-1": 419, "symmetry": "B3g", "relative_intensity": null, "raman_active": true, "kinetic_energy": "O 93%", "motion": "stretches Nb–O"}, {"frequency_cm-1": 421, "symmetry": "Au", "relative_intensity": null, "raman_active": false, "kinetic_energy": "O 92%", "motion": "stretches Nb–O"}, {"frequency_cm-1": 427, "symmetry": "B1u (∥ c)", "relative_intensity": 52, "raman_active": false, "kinetic_energy": "O 82%, Nb 18%", "motion": "stretches Nb–O"}, {"frequency_cm-1": 428, "symmetry": "B2g", "relative_intensity": null, "raman_active": true, "kinetic_energy": "O 81%, Nb 19%", "motion": "stretches Nb–O"}, {"frequency_cm-1": 429, "symmetry": "Ag", "relative_intensity": null, "raman_active": true, "kinetic_energy": "O 84%, Nb 16%", "motion": "stretches Nb–O"}, {"frequency_cm-1": 430, "symmetry": "B3u (∥ a)", "relative_intensity": 49, "raman_active": false, "kinetic_energy": "O 87%", "motion": "stretches Nb–O"}, {"frequency_cm-1": 437, "symmetry": "B2u (∥ b)", "relative_intensity": 2, "raman_active": false, "kinetic_energy": "O 91%", "motion": "stretches Nb–O"}, {"frequency_cm-1": 442, "symmetry": "Au", "relative_intensity": null, "raman_active": false, "kinetic_energy": "O 98%", "motion": "stretches Nb–O"}, {"frequency_cm-1": 443, "symmetry": "B1g", "relative_intensity": null, "raman_active": true, "kinetic_energy": "O 94%", "motion": "stretches Nb–O"}, {"frequency_cm-1": 444, "symmetry": "B3g", "relative_intensity": null, "raman_active": true, "kinetic_energy": "O 97%", "motion": "stretches Nb–O"}, {"frequency_cm-1": 449, "symmetry": "B3u (∥ a)", "relative_intensity": 55, "raman_active": false, "kinetic_energy": "O 86%", "motion": "stretches Nb–O"}, {"frequency_cm-1": 449, "symmetry": "Ag", "relative_intensity": null, "raman_active": true, "kinetic_energy": "O 88%", "motion": "stretches Nb–O"}, {"frequency_cm-1": 454, "symmetry": "Au", "relative_intensity": null, "raman_active": false, "kinetic_energy": "O 94%", "motion": "stretches Nb–O"}, {"frequency_cm-1": 458, "symmetry": "B3g", "relative_intensity": null, "raman_active": true, "kinetic_energy": "O 94%", "motion": "stretches Nb–O"}, {"frequency_cm-1": 459, "symmetry": "B2g", "relative_intensity": null, "raman_active": true, "kinetic_energy": "O 85%, Nb 15%", "motion": "stretches Nb–O"}, {"frequency_cm-1": 460, "symmetry": "B1u (∥ c)", "relative_intensity": 66, "raman_active": false, "kinetic_energy": "O 89%", "motion": "stretches Nb–O"}, {"frequency_cm-1": 461, "symmetry": "B1u (∥ c)", "relative_intensity": 25, "raman_active": false, "kinetic_energy": "O 82%, Nb 18%", "motion": "stretches Nb–O"}, {"frequency_cm-1": 464, "symmetry": "B2g", "relative_intensity": null, "raman_active": true, "kinetic_energy": "O 92%", "motion": "stretches Nb–O"}, {"frequency_cm-1": 470, "symmetry": "Ag", "relative_intensity": null, "raman_active": true, "kinetic_energy": "O 96%", "motion": "stretches Nb–O"}, {"frequency_cm-1": 471, "symmetry": "B1g", "relative_intensity": null, "raman_active": true, "kinetic_energy": "O 90%", "motion": "stretches Nb–O"}, {"frequency_cm-1": 471, "symmetry": "B1u (∥ c)", "relative_intensity": 2, "raman_active": false, "kinetic_energy": "O 94%", "motion": "stretches Nb–O"}, {"frequency_cm-1": 475, "symmetry": "B2u (∥ b)", "relative_intensity": 0, "raman_active": false, "kinetic_energy": "O 91%", "motion": "stretches Nb–O"}, {"frequency_cm-1": 477, "symmetry": "B3u (∥ a)", "relative_intensity": 7, "raman_active": false, "kinetic_energy": "O 96%", "motion": "stretches Nb–O"}, {"frequency_cm-1": 477, "symmetry": "B2g", "relative_intensity": null, "raman_active": true, "kinetic_energy": "O 91%", "motion": "stretches Nb–O"}, {"frequency_cm-1": 480, "symmetry": "B1g", "relative_intensity": null, "raman_active": true, "kinetic_energy": "O 97%", "motion": "stretches Nb–O"}, {"frequency_cm-1": 483, "symmetry": "B2u (∥ b)", "relative_intensity": 0, "raman_active": false, "kinetic_energy": "O 98%", "motion": "stretches Nb–O"}, {"frequency_cm-1": 484, "symmetry": "Ag", "relative_intensity": null, "raman_active": true, "kinetic_energy": "O 91%", "motion": "stretches Nb–O"}, {"frequency_cm-1": 488, "symmetry": "B3u (∥ a)", "relative_intensity": 18, "raman_active": false, "kinetic_energy": "O 89%", "motion": "stretches Nb–O"}, {"frequency_cm-1": 507, "symmetry": "Au", "relative_intensity": null, "raman_active": false, "kinetic_energy": "O 94%", "motion": "stretches Nb–O"}, {"frequency_cm-1": 513, "symmetry": "B3g", "relative_intensity": null, "raman_active": true, "kinetic_energy": "O 94%", "motion": "stretches Nb–O"}, {"frequency_cm-1": 514, "symmetry": "B1g", "relative_intensity": null, "raman_active": true, "kinetic_energy": "O 89%", "motion": "stretches Nb–O"}, {"frequency_cm-1": 518, "symmetry": "B2u (∥ b)", "relative_intensity": 1, "raman_active": false, "kinetic_energy": "O 89%", "motion": "stretches Nb–O"}, {"frequency_cm-1": 534, "symmetry": "Ag", "relative_intensity": null, "raman_active": true, "kinetic_energy": "O 93%", "motion": "stretches Nb–O"}, {"frequency_cm-1": 546, "symmetry": "B3u (∥ a)", "relative_intensity": 4, "raman_active": false, "kinetic_energy": "O 96%", "motion": "stretches Nb–O"}, {"frequency_cm-1": 546, "symmetry": "Ag", "relative_intensity": null, "raman_active": true, "kinetic_energy": "O 95%", "motion": "stretches Nb–O"}, {"frequency_cm-1": 556, "symmetry": "B3u (∥ a)", "relative_intensity": 18, "raman_active": false, "kinetic_energy": "O 95%", "motion": "stretches Nb–O"}, {"frequency_cm-1": 565, "symmetry": "B1g", "relative_intensity": null, "raman_active": true, "kinetic_energy": "O 95%", "motion": "stretches Nb–O"}, {"frequency_cm-1": 588, "symmetry": "B2u (∥ b)", "relative_intensity": 0, "raman_active": false, "kinetic_energy": "O 95%", "motion": "stretches Nb–O"}, {"frequency_cm-1": 633, "symmetry": "B2u (∥ b)", "relative_intensity": 100, "raman_active": false, "kinetic_energy": "O 75%, Nb 25%", "motion": "stretches Nb–O"}, {"frequency_cm-1": 650, "symmetry": "Ag", "relative_intensity": null, "raman_active": true, "kinetic_energy": "O 100%", "motion": "stretches Nb–O"}, {"frequency_cm-1": 656, "symmetry": "B3u (∥ a)", "relative_intensity": 0, "raman_active": false, "kinetic_energy": "O 97%", "motion": "stretches Nb–O"}, {"frequency_cm-1": 700, "symmetry": "B1g", "relative_intensity": null, "raman_active": true, "kinetic_energy": "O 80%, Nb 20%", "motion": "stretches Nb–O"}]}, "structure": {"cell": {"a": 5.092, "b": 12.537, "c": 5.879}, "sites": [["Sr", "4d", 0.1987, 0.0036, 0.25], ["Nb", "4c", 0.3454, 0.25, 0], ["Nb", "4d", 0.1572, 0.7472, 0.25], ["O", "4d", 0.4876, 0.6461, 0.25], ["O", "4d", 0.4886, 0.8507, 0.25], ["O", "8e", 0.0093, 0.1445, 0.5044]], "relaxed_in": "r²SCAN", "starting_structure": "a calculated one from the Materials Project"}, "ground_state": {"method": "r²SCAN", "program": "dft", "energy_above_hull_meV_per_atom": 0, "magnetic_order": "none"}, "notes_on_the_results": {"notes": ["The Born charges, as means over directions and each element's atoms, are 2.77 for Sr, 2.15 for Nb and −1.77 for O. A line's dipole needn't follow from the mean Born charges, since their principal values run from 1.98 to 4.31 for Sr, from 1.23 to 2.75 for Nb and from −2.08 to −1.40 for O."]}, "run_times": {"this_property": ["r²SCAN DFPT Γ-point phonons, permittivity and Born charges with their ground state (28 atoms, 48 k-points, further k-points of its own for the field's response): 2.4 min on 16 vCPUs (AMD EPYC)."]}}